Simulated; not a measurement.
{"formula": "La2Ir5Si4", "space_group": "Fmmm", "property": "Bader charges", "method": {"name": "r²SCAN, with Bader's analysis of the density", "program": "our DFT code", "known_error": "In our tests on over 100 crystals, our DFT code's and VASP's mean charges of an element differed by 0.01 e in the median, and by about 0.3 e at most, in perchlorates, where our DFT code's match a calculation with all the electrons."}, "notes": ["Sites are numbered by element in the order of the structure's list, and are given only where an element's atoms differ by 0.05 e or more.", "A Bader charge is not an oxidation state: in a salt it's usually smaller, and in an alloy it also counts how the atoms share the space.", "Our own script averages the atoms' charges, and gives any maximum of the density on a bond between two like atoms of a non-metal or metalloid to those atoms.", "Electrons between the atoms, as in an electride, count as an atom's unless the density has a maximum there.", "The values leave out spin–orbit coupling."], "values": {"mean_charges_e": {"La": 1.68, "Ir": -1.47, "Si": 1.0}, "charges_of_unlike_sites_e": {"Ir1": -1.5, "Ir2": -1.17, "Ir3": -1.76}, "mean_basin_volumes_Å3": {"La": 20.4, "Ir": 22.0, "Si": 11.4}}, "structure": {"cell": {"a": 5.656, "b": 9.888, "c": 14.053}, "sites": [["La", "8i", 0, 0, 0.37], ["Ir", "4a", 0, 0, 0], ["Ir", "8e", 0.25, 0.25, 0], ["Ir", "8f", 0.25, 0.25, 0.25], ["Si", "16m", 0, 0.1608, 0.129]], "relaxed_in": "r²SCAN", "starting_structure": "a calculated one from the Alexandria database"}, "ground_state": {"method": "r²SCAN", "program": "our DFT code", "energy_above_hull_meV_per_atom": 89, "magnetic_order": "none"}, "run_times": {"this_property": ["Our DFT code, r²SCAN single point with Bader charges (11 atoms, 480 k-points): 92 s on 4 vCPUs (Intel Xeon)."]}}